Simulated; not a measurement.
{"formula": "Fe(BF4)F", "space_group": "C2/c", "property": "electric field gradients and quadrupole couplings", "method": {"name": "r²SCAN+U (U = 2.5 eV on Fe)", "program": "dft", "known_error": "In our tests on 74 crystals, none a known magnet or with a U, 83 quadrupole couplings lay typically 10% from the measured ones, but small ones can be far off, and in four salts with nearly degenerate d orbitals Fe's Mössbauer splittings were mostly 1.6 to 3 times too large."}, "notes": ["The gradients are for atoms at rest. Vzz is the tensor's principal value of largest size. A coupling is the size of eQVzz/h, for the isotope's tabulated quadrupole moment Q (Stone, IAEA, INDC(NDS)-0833, 2021). A site's number counts its element's sites in the structure's order.", "The gradients are those of the magnetic state, whose order, uneven filling of the orbitals or slight distortion can give a site a gradient or an asymmetry that the structure's symmetry forbids. Where it makes a site's atoms differ, the largest is given. An NQR line leaves out the hyperfine field of that order, which would split it.", "The remaining notes are on the crystal's structure and ground state.", "In our tests on five chlorides and bromides, the gap in r²SCAN with a U was up to 1.5 eV too narrow. We have tested no fluoride, whose gap may be several eV too narrow.", "r²SCAN+U can choose the wrong magnetic order, or give one to a crystal that really has none."], "caution": "The crystal's structure or ground state is in some doubt; see the notes after the results.", "values": {"sites": {"Fe": {"Vzz_1e21_V_per_m2": 11.3, "asymmetry": 0.05}, "B": {"Vzz_1e21_V_per_m2": 0.052, "asymmetry": 0.53, "Vzz_axis": "at 35° to its shortest bond (to F)", "isotope": "11B", "quadrupole_coupling_size_MHz": 0.051, "highest_NQR_line_MHz": 0.027}, "F1": {"Vzz_1e21_V_per_m2": 8.94, "asymmetry": 0.23}, "F2": {"Vzz_1e21_V_per_m2": 15.4, "asymmetry": 0.16}, "F3": {"Vzz_1e21_V_per_m2": 16.0, "asymmetry": 0.13}}}, "structure": {"cell": {"a": 6.954, "b": 8.123, "c": 7.227, "beta": 116.09}, "sites": [["Fe", "4a", 0, 0, 0], ["B", "4e", 0, 0.3404, 0.25], ["F", "4e", 0, 0.9189, 0.25], ["F", "8f", 0.0868, 0.2407, 0.147], ["F", "8f", 0.1614, 0.4396, 0.3931]], "relaxed_in": "r²SCAN+U (U = 2.5 eV on Fe)", "starting_structure": "a calculated one from the Alexandria database"}, "ground_state": {"method": "r²SCAN+U", "program": "dft", "energy_above_hull_meV_per_atom": 5, "magnetic_order": "antiferromagnetic"}, "notes_on_the_results": {"notes": ["By Löwdin's projections, B's p orbital along the axis of Vzz holds 0.50 electrons, and the two across it 0.51 each on average. These counts move charge from anions to cations, so they compare only between sites with like neighbours, and to about 0.03 electron. In our tests an imbalance of under 0.2 electron followed the gradient poorly.", "The remaining notes are on the crystal's structure and ground state.", "The crystal lies 5 meV per atom above another structure of this formula, one from our own calculations in space group P4/n.", "The electrons with a U may settle in several states, and this is the lowest that a search found in this cell."]}, "run_times": {"this_property": ["r²SCAN+U single point with electric field gradients (14 atoms, 243 k-points, spin-polarised): 25 s on 16 vCPUs (AMD EPYC).", "r²SCAN+U single point (14 atoms, 243 k-points, spin-polarised): 21 s on 16 vCPUs (AMD EPYC).", "Together these used 12 vCPU-minutes."]}}